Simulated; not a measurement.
{"material": "amorphous SiO₂/largely crystalline HfO₂ with an oxide layer of 75% Ba and 25% Nb", "family": "dipole layers between amorphous silica and largely crystalline hafnia", "design": {"dopant": "Nb", "codopant": "Ba", "share": 75}, "added_cations_1e14_per_cm2": {"Ba": 5.44, "Nb": 1.81}, "method": "Learned potentials made this structure. NEP89 quenched the two films, and PET-MAD relaxed them, and then, with every mass set to 25 u, melted the middle of the stack at 5000 K, held it at 3200 K for 4.5 ps, cooled it to 1400 K in 9 ps and then to 100 K, and relaxed it. r²SCAN at 500 eV (PAW, Γ point, dipole correction) then relaxed it for up to 12 steps, towards 0.12 eV/Å. Atoms tagged 0 stayed where the potentials put them, and those tagged 2 moved as one body. The undoped stacks' and crystalline oxides' values were calculated beforehand in the DFT code, with the same PAW files. A threshold shift is the vacuum step of a blank, which is the same stack with a layer of HfO₂, less this stack's.", "check_against_measurements": "This method missed its check: for six elements, differences between mean shifts were 0.32 V off, where 0.25 was allowed and predicting no change gives 0.44. That supports a large change's direction, and not its size. The other quantities are unchecked. No measured shift was compared for Ba. No measured shift was compared for Nb.", "limits": "There is no silicon channel, gate metal or fixed charge, and the layer was put at the interface by hand. The potentials have no explicit long-range electrostatics. PET-MAD's energies favour large dipoles more than r²SCAN's do, so it probably exaggerates differences between layers. The slab's free faces can set its gap. The melt's height is fixed by an assumed volume for each oxide, which the added thickness mostly repeats.", "note": "This is one small glass. Its step scatters from glass to glass by 0.6 to 1.2 V, depending on the layer, so only the mean of many is a prediction. A state's shares are as the DFT code divides it among the atoms, and another division would give other shares.", "zero_of_the_shifts": "The blank only adds HfO₂ to HfO₂, which should shift nothing, yet its vacuum step lies 0.26 ± 0.05 V from that of the stack with no layer, for an unknown cause. So the zero of these shifts is unsure by about that much, and those from the blank were mostly more negative than the measured ones.", "threshold_shift_of_all_cells_V": {"mean": -1.18, "standard_error": 0.075, "cells": 127, "mean_from_the_stack_with_no_layer": -0.92}, "r2SCAN": {"vacuum_step_hafnia_less_silica_eV": -0.306, "slab_gap_eV": 3.414, "highest_filled_state_shares": {"O": 0.93, "Si": 0.0, "Hf": 0.05, "Ba": 0.02, "Nb": 0.0}, "lowest_empty_state_shares": {"O": 0.33, "Si": 0.01, "Hf": 0.02, "Ba": 0.0, "Nb": 0.64}, "threshold_shift_V": -1.638, "largest_force_left_eV_per_angstrom": 0.117, "dopants": {"Ba": {"effective_coordination_number": 5.24, "oxygen_bond_angstrom": 2.742, "share_of_its_oxygens_on_Si": 0.63, "share_of_its_oxygens_on_Hf": 0.37}, "Nb": {"effective_coordination_number": 4.67, "oxygen_bond_angstrom": 1.91, "share_of_its_oxygens_on_Si": 0.33, "share_of_its_oxygens_on_Hf": 0.56}}, "Si_O_Si_bridges": 44, "oxygens_on_one_Si": 9, "O_O_bonds": 0}, "structure_from_the_learned_potentials": {"cell_angstrom": [10.5, 10.5, 30.0], "elements": "O O O O O Si Si O Si Si Si Si O O O O O O Si O O O Si O Si Si O Si Si O O O O O O Si O O O O Si O O O O Si Si Si O O O Si Si Si O O O O O O O Si O O O Si O O Si Si O O Hf Hf O Hf Hf O Hf O O O O O Hf O O O O Hf O O Hf Hf Hf Hf Hf O Hf O O Hf Hf O O O O O O O O Hf O O Hf O Hf O O O O O Hf O O Hf O O O O O Hf O O O O Hf O Hf O O O Hf O O Ba Ba Ba O O Ba Nb Nb Ba O O O O O Ba O O O", "tags": "1110001010101101001111000100110001011100111010110101001111011100011100002121211222111211111221211111222121112222222222212111111221222111211212221111111111111111111", "positions_angstrom": [[9.757, 9.297, 13.109], [0.339, 8.872, 8.561], [1.642, 10.188, 10.71], [3.056, 2.138, 5.41], [9.836, 2.84, 7.703], [6.588, 8.017, 8.66], [8.717, 9.015, 11.911], [6.633, 6.939, 7.455], [1.671, 9.166, 9.492], [5.746, 5.693, 6.967], [4.65, 2.218, 11.33], [9.728, 3.36, 6.148], [9.388, 9.497, 10.535], [6.573, 10.454, 14.382], [7.892, 8.933, 8.505], [5.541, 1.102, 12.148], [4.562, 0.267, 6.577], [6.863, 2.815, 7.643], [7.009, 6.584, 11.45], [3.286, 1.403, 11.011], [9.588, 3.487, 14.249], [6.463, 7.382, 10.122], [1.737, 2.535, 6.244], [1.404, 1.349, 7.32], [3.181, 6.99, 6.823], [2.002, 6.352, 9.422], [0.522, 5.616, 8.652], [4.098, 9.515, 7.444], [0.385, 10.42, 13.604], [4.535, 7.673, 14.616], [2.936, 9.624, 8.596], [5.341, 8.984, 8.333], [10.031, 4.957, 6.274], [1.531, 3.076, 11.501], [1.696, 6.51, 6.422], [1.595, 1.406, 11.099], [1.782, 7.719, 10.283], [4.926, 5.028, 14.325], [3.284, 7.019, 8.458], [5.412, 4.876, 8.329], [8.86, 2.091, 14.403], [0.548, 1.721, 9.792], [7.428, 5.093, 11.274], [1.871, 3.975, 7.012], [4.43, 3.444, 12.328], [6.883, 3.196, 6.048], [3.766, 4.056, 13.702], [1.687, 4.649, 11.756], [3.531, 8.483, 6.321], [2.533, 4.981, 13.126], [0.426, 2.668, 5.288], [5.554, 6.533, 14.142], [5.512, 3.273, 8.443], [0.095, 1.511, 8.275], [0.253, 5.33, 11.897], [8.343, 7.443, 11.989], [2.529, 5.245, 10.447], [3.368, 3.02, 14.838], [6.562, 4.777, 5.919], [8.04, 1.702, 12.982], [7.328, 9.836, 11.989], [9.352, 9.464, 8.929], [9.449, 0.382, 8.178], [4.343, 6.039, 6.243], [8.344, 2.953, 5.44], [6.857, 0.563, 12.931], [5.447, 2.71, 9.975], [5.809, 6.867, 12.541], [0.892, 5.282, 7.114], [4.426, 1.811, 6.201], [4.299, 2.592, 7.624], [5.72, 2.302, 5.353], [7.398, 1.852, 24.282], [0.445, 2.901, 20.517], [2.145, 0.708, 24.701], [0.267, 8.288, 20.576], [3.897, 1.858, 24.282], [5.635, 9.593, 21.036], [9.145, 0.406, 19.249], [2.142, 5.962, 24.709], [0.394, 3.112, 22.703], [9.145, 8.401, 24.651], [5.701, 7.069, 20.811], [7.372, 9.658, 19.149], [3.861, 2.905, 20.546], [5.65, 0.708, 24.705], [3.956, 1.596, 18.938], [3.64, 6.767, 19.342], [0.341, 9.58, 19.09], [7.416, 2.957, 20.566], [0.404, 1.595, 18.886], [0.392, 5.637, 22.895], [3.893, 7.112, 24.279], [2.153, 0.32, 19.077], [9.146, 9.769, 23.173], [5.577, 5.607, 19.407], [7.39, 8.249, 20.551], [5.603, 4.323, 21.036], [9.229, 5.542, 19.299], [2.101, 5.667, 16.994], [9.143, 5.96, 24.712], [0.394, 1.854, 24.282], [5.646, 9.773, 23.176], [5.646, 1.815, 20.846], [5.645, 5.964, 24.709], [2.155, 9.195, 20.971], [9.173, 1.81, 20.766], [2.151, 4.279, 20.947], [7.397, 0.386, 22.884], [5.644, 3.15, 24.656], [9.146, 3.146, 24.665], [2.144, 9.775, 23.173], [2.142, 8.403, 24.645], [0.394, 8.363, 22.692], [7.396, 7.109, 24.281], [0.394, 0.39, 22.887], [9.144, 4.519, 23.19], [7.404, 3.109, 22.703], [5.641, 8.404, 24.651], [2.152, 1.712, 20.73], [3.896, 8.364, 22.693], [0.312, 4.229, 18.909], [2.15, 5.391, 18.855], [0.702, 6.729, 19.415], [7.362, 1.675, 19.0], [5.664, 0.436, 19.343], [4.012, 4.232, 18.939], [7.4, 8.358, 22.695], [3.894, 5.636, 22.896], [2.185, 0.288, 17.167], [3.898, 0.39, 22.889], [5.645, 4.524, 23.187], [2.147, 3.149, 24.657], [7.399, 4.463, 19.169], [9.215, 4.329, 21.003], [7.323, 8.598, 16.426], [0.393, 7.111, 24.279], [7.283, 6.992, 18.845], [4.016, 8.302, 20.577], [9.144, 0.703, 24.703], [9.123, 9.57, 21.026], [7.397, 5.636, 22.895], [2.142, 4.522, 23.186], [3.897, 3.112, 22.7], [5.737, 5.753, 17.268], [2.872, 8.288, 16.534], [5.254, 3.154, 16.647], [9.175, 3.434, 11.086], [1.659, 9.622, 14.133], [5.831, 0.492, 17.173], [3.668, 9.024, 12.523], [7.288, 6.763, 16.861], [7.336, 0.045, 16.267], [9.779, 6.021, 14.132], [8.909, 0.226, 17.2], [7.021, 6.401, 14.895], [8.94, 5.955, 17.102], [7.749, 1.962, 15.576], [9.993, 0.875, 14.65], [1.153, 2.419, 16.328], [9.055, 7.044, 20.663], [3.98, 9.535, 19.013], [0.74, 1.033, 12.471]]}, "structure_after_r2SCAN": {"cell_angstrom": [10.5, 10.5, 30.0], "elements": "O O O O O Si Si O Si Si Si Si O O O O O O Si O O O Si O Si Si O Si Si O O O O O O Si O O O O Si O O O O Si Si Si O O O Si Si Si O O O O O O O Si O O O Si O O Si Si O O Hf Hf O Hf Hf O Hf O O O O O Hf O O O O Hf O O Hf Hf Hf Hf Hf O Hf O O Hf Hf O O O O O O O O Hf O O Hf O Hf O O O O O Hf O O Hf O O O O O Hf O O O O Hf O Hf O O O Hf O O Ba Ba Ba O O Ba Nb Nb Ba O O O O O Ba O O O", "tags": "1110001010101101001111000100110001011100111010110101001111011100011100002121211222111211111221211111222121112222222222212111111221222111211212221111111111111111111", "positions_angstrom": [[9.672, 9.434, 13.129], [0.334, 8.885, 8.573], [1.63, 10.276, 10.675], [3.056, 2.138, 5.41], [9.836, 2.84, 7.703], [6.588, 8.017, 8.66], [8.644, 9.144, 11.923], [6.633, 6.939, 7.455], [1.666, 9.203, 9.502], [5.746, 5.693, 6.967], [4.585, 2.354, 11.339], [9.728, 3.36, 6.148], [9.362, 9.538, 10.54], [6.541, 10.719, 14.359], [7.892, 8.933, 8.505], [5.423, 1.195, 12.137], [4.562, 0.267, 6.577], [6.863, 2.815, 7.643], [6.924, 6.697, 11.514], [3.208, 1.571, 10.995], [9.545, 3.697, 14.007], [6.462, 7.368, 10.099], [1.737, 2.535, 6.244], [1.404, 1.349, 7.32], [3.181, 6.99, 6.823], [2.0, 6.385, 9.43], [0.522, 5.616, 8.652], [4.098, 9.515, 7.444], [0.264, 10.592, 13.612], [4.442, 7.97, 14.567], [2.936, 9.624, 8.596], [5.341, 8.984, 8.333], [10.031, 4.957, 6.274], [1.416, 3.187, 11.522], [1.696, 6.51, 6.422], [1.53, 1.52, 11.087], [1.778, 7.757, 10.28], [4.838, 5.295, 14.286], [3.284, 7.019, 8.458], [5.412, 4.876, 8.329], [8.757, 2.344, 14.236], [0.516, 1.805, 9.778], [7.362, 5.202, 11.475], [1.871, 3.975, 7.012], [4.398, 3.594, 12.328], [6.883, 3.196, 6.048], [3.726, 4.256, 13.679], [1.624, 4.762, 11.737], [3.531, 8.483, 6.321], [2.455, 5.113, 13.1], [0.426, 2.668, 5.288], [5.443, 6.811, 14.117], [5.512, 3.273, 8.443], [0.095, 1.511, 8.275], [0.219, 5.508, 11.798], [8.249, 7.583, 12.024], [2.534, 5.269, 10.434], [3.343, 3.247, 14.839], [6.562, 4.777, 5.919], [7.958, 1.892, 12.827], [7.276, 9.999, 11.953], [9.345, 9.47, 8.937], [9.449, 0.382, 8.178], [4.343, 6.039, 6.243], [8.344, 2.953, 5.44], [6.794, 0.737, 12.88], [5.423, 2.774, 9.985], [5.682, 7.09, 12.501], [0.892, 5.282, 7.114], [4.426, 1.811, 6.201], [4.299, 2.592, 7.624], [5.72, 2.302, 5.353], [7.272, 2.52, 24.165], [0.325, 3.532, 20.42], [2.019, 1.376, 24.584], [0.13, 8.912, 20.47], [3.772, 2.527, 24.165], [5.52, 10.231, 20.919], [9.032, 1.036, 19.155], [2.016, 6.63, 24.592], [0.269, 3.78, 22.586], [9.019, 9.07, 24.534], [5.578, 7.709, 20.693], [7.249, 10.272, 18.99], [3.732, 3.534, 20.447], [5.524, 1.376, 24.588], [3.826, 2.21, 18.836], [3.49, 7.385, 19.254], [0.192, 10.188, 18.986], [7.28, 3.592, 20.452], [0.305, 2.202, 18.793], [0.267, 6.305, 22.778], [3.767, 7.78, 24.162], [2.025, 0.905, 19.025], [9.02, 10.438, 23.056], [5.436, 6.237, 19.304], [7.264, 8.886, 20.427], [5.468, 4.965, 20.922], [9.129, 6.163, 19.206], [1.967, 6.3, 16.891], [9.017, 6.628, 24.595], [0.268, 2.523, 24.165], [5.521, 10.441, 23.059], [5.518, 2.45, 20.737], [5.519, 6.632, 24.592], [2.029, 9.854, 20.83], [9.043, 2.457, 20.647], [2.025, 4.918, 20.838], [7.272, 1.055, 22.767], [5.519, 3.818, 24.539], [9.02, 3.815, 24.548], [2.018, 10.444, 23.056], [2.016, 9.071, 24.528], [0.268, 9.031, 22.575], [7.27, 7.777, 24.164], [0.268, 1.058, 22.77], [9.019, 5.187, 23.073], [7.279, 3.778, 22.586], [5.515, 9.072, 24.534], [2.032, 2.341, 20.646], [3.77, 9.032, 22.576], [0.196, 4.838, 18.807], [2.016, 5.988, 18.743], [0.577, 7.335, 19.339], [7.221, 2.307, 18.879], [5.531, 1.053, 19.242], [3.877, 4.847, 18.834], [7.274, 9.027, 22.578], [3.768, 6.304, 22.779], [2.058, 0.781, 17.116], [3.773, 1.058, 22.772], [5.519, 5.192, 23.07], [2.021, 3.817, 24.54], [7.265, 5.083, 19.058], [9.093, 4.974, 20.891], [7.317, 9.073, 16.321], [0.267, 7.779, 24.162], [7.163, 7.598, 18.733], [3.895, 8.923, 20.476], [9.018, 1.371, 24.586], [8.984, 10.215, 20.906], [7.271, 6.304, 22.778], [2.016, 5.19, 23.068], [3.771, 3.78, 22.583], [5.569, 6.363, 17.181], [2.859, 8.799, 16.527], [5.184, 3.669, 16.655], [9.145, 3.624, 11.013], [1.55, 9.859, 14.191], [5.704, 1.011, 17.073], [3.601, 9.325, 12.571], [7.191, 7.266, 16.781], [7.245, 0.516, 16.248], [9.668, 6.239, 14.069], [8.835, 0.838, 17.112], [6.919, 6.748, 14.841], [8.837, 6.44, 17.019], [7.627, 2.353, 15.387], [9.836, 1.098, 14.562], [1.014, 2.774, 16.182], [8.923, 7.688, 20.548], [3.884, 10.14, 18.915], [0.647, 1.113, 12.414]]}, "run_times": ["melt and quench of 2 cells with the learned potential PET-MAD, 64 runs (163 atoms): 2,901 to 10,385 s each on 4 vCPUs (AMD EPYC, Intel Xeon).", "r²SCAN relaxation, 127 runs (163 atoms): 127 to 1,508 s each on 16 vCPUs (AMD EPYC, Intel Xeon).", "HSE06 single point, 4 runs (163 atoms): 476 to 915 s each on 16 vCPUs (AMD EPYC, Intel Xeon)."]}